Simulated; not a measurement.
{"formula": "MgI2", "space_group": "P-3m1", "property": "relaxed structure and ground state", "method": {"name": "RPBE", "program": "dft", "in_general": "The crystal is relaxed with density functional theory in a plane-wave PAW code, using RPBE, a GGA functional, with spin. DFT starts from a learned potential's guess (PET-MAD or PET-OMat) where that lies near the starting structure, and from the starting structure too where the guess goes far. A few collinear magnetic orders are tried wherever a moment survives, and the relaxation keeps the starting symmetry unless such an order lowers it. All this is at 0 K, for perfectly ordered crystals, without zero-point energy, spin–orbit coupling, a Hubbard U or long-range dispersion forces.", "caveats": ["Spin–orbit coupling, which is left out, may narrow this gap. In our tests on 207 iodides, pooled over methods from PBE and r²SCAN to hybrids and G₀W₀, it took 0.2 eV off the gap in the median, and up to 0.5."]}, "caution": "Some of these results are doubtful; see the notes after them.", "structure": {"cell": {"a": 4.283, "c": 8.664}, "sites": [["Mg", "1a", 0, 0, 0], ["I", "2d", "1/3", "2/3", 0.1937]], "relaxed_in": "RPBE", "starting_structure": "a measured one from the Crystallography Open Database", "before_relaxation": {"space_group": "P-3m1", "cell": {"a": 4.154, "c": 6.862}, "sites": [["Mg", "1a", 0, 0, 0], ["I", "2d", "1/3", "2/3", 0.2424]]}}, "values": {"volume_Å3_per_atom": 45.87, "density_g_per_cm3": 3.36, "formation_energy_eV_per_atom": -1.049, "band_gap_eV": 3.76, "least_direct_gap_eV": 3.81, "magnetic_order": "none"}, "measured": ["Measured at 150 K: a = 4.154 Å and c = 6.862 Å (Brogan et al., Acta Crystallographica C, 2003; COD 2013551). The relaxed volume is 34.2% larger. In the measured cell, the relaxed fractional coordinates put every atom within 0.34 Å of its measured place."], "notes_on_the_results": {"notes": ["Relaxed MgI₂: space group P-3m1, 3 atoms in the primitive cell, 45.87 Å³ per atom, 3.36 g/cm³", "Neighbours: Mg has 6 I at 2.99 Å [MgI₆ octahedron]. I has 3 Mg at 2.99 Å.", "The strongest bonds, judged by their lengths, form layers, and the shortest contact between those is I–I at 5.86 Å.", "DFT ends in this structure from a learned potential's guess, which lay near the starting structure.", "Formation energy: −1.049 eV per atom, from hcp Mg (space group P6_3/mmc) and solid I₂ (space group Cmce).", "Magnetism: no moments survive from a start with parallel spins.", "Band gap (RPBE): 3.76 eV, indirect, from Γ to L. The least direct gap is 3.81 eV, at Γ. Spin–orbit coupling, which is left out, may narrow this gap. In our tests on 207 iodides, pooled over methods from PBE and r²SCAN to hybrids and G₀W₀, it took 0.2 eV off the gap in the median, and up to 0.5."], "on_the_method": {"caveats": ["Its layers, chains or molecules are all but unbound in this functional, so its volume probably depends on where the relaxation stopped."]}}, "run_times": {"this_calculation": ["RPBE single point (3 atoms, 144 k-points, spin-polarised): 3 s on 4 vCPUs (AMD EPYC).", "RPBE relaxation, 3 runs (3 atoms): from 2 s (81 k-points, 2 steps) to 5 s (144 k-points, 10 steps) on 4 vCPUs (AMD EPYC), summing to 10 s.", "RPBE single point with band energies, 2 runs (3 atoms, 81 k-points): 3 s (bands at 68 k-points) and 3 s (bands at 33 k-points) on 4 vCPUs (AMD EPYC).", "Together these used 76 vCPU-seconds."]}}